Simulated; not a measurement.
{"formula": "Mg2Sn2As3P", "space_group": "C2", "property": "point defect", "of": {"defect": "interstitial H"}, "method": {"name": "r²SCAN+rVV10 supercell at one k-point, searched from several starting structures in PBEsol, corrected for its size, and set against HSE06's band edges", "program": "VASP 6.6.1, with our DFT code for the band edges and the permittivity, and pydefect 0.10.1 for the correction", "known_error": "Hydrogen's levels were 0.07 eV from measured ones on average in eight semiconductors; formation energies were 0.5 eV off for Schottky and Frenkel pairs, nearly all in halides, and a like calculation of neutral oxygen vacancies was 0.8 eV off."}, "notes": ["Charges from +1 to −1 were calculated, in a supercell of 48 atoms whose images lie 11.2 Å apart. There, at one mean-value k-point, away from Γ, VASP relaxed eleven defect structures with PBEsol, and then, with r²SCAN+rVV10, the best at each charge that the defect held. A relaxation stops, often at its first step in the second functional, once it is predicted to gain under 4 meV more in the first or 8 meV in the second, and that gain is counted. One that runs out of steps may have up to 50 meV left. The size correction (after Kumagai and Oba) uses a static permittivity of 11.3 to 12.2 by axis.", "H₂ is taken as no richer than at 1000 K and 1 bar, and all else is at 0 K.", "Only its likeliest places were calculated, so a lower one may have been missed. Only the nearest neighbours are listed, so longer bonds may be left out.", "The remaining notes are on the crystal's structure and ground state.", "The gap in r²SCAN+rVV10 is typically 20 to 30% too narrow, by our tests."], "values": {"host_band_gap_eV": 1.49, "stable_charges": [1, -1], "transition_levels": [{"charges": "+1/-1", "above_valence_band_eV": 1.14, "below_conduction_band_eV": 0.35}], "formation_energy_with_fermi_level_at_valence_band_top_eV": {"+1": 0.6, "-1": 2.87}, "formation_energy_with_fermi_level_in_mid_gap_eV": 1.34, "growth_for_these_energies": {"favours_the_defect": "most", "chemical_potentials_from_elements_at_0_K_eV": {"H": -0.71}, "in_equilibrium_with": ["H₂ gas at 1000 K and 1 bar"]}}, "structure": {"cell": {"a": 13.186, "b": 6.044, "c": 6.004, "beta": 116.86}, "sites": [["Mg", "4c", 0.121, 0, 0.8629], ["Sn", "4c", 0.1242, 0.5105, 0.3777], ["As", "2a", 0, 0.2578, 0], ["As", "4c", 0.2502, 0.2579, 0.7533], ["P", "2b", 0, 0.7493, 0.5]], "relaxed_in": "r²SCAN+rVV10", "starting_structure": "a calculated one from the Open Quantum Materials Database"}, "ground_state": {"method": "r²SCAN+rVV10", "program": "our DFT code", "energy_above_hull_meV_per_atom": 2, "magnetic_order": "none"}, "notes_on_the_results": {"notes": ["Aligned by the mean electrostatic potential, HSE06's valence-band top lies 0.20 eV below r²SCAN+rVV10's, and its conduction-band bottom 0.11 eV above r²SCAN+rVV10's, whose gap is 1.17 eV with the supercell's settings. These values leave out spin–orbit coupling, which narrows the ground state's gap by 0.05 eV. Unless it is said below, a deep level stays put while those edges move, so its depth changes by that edge's shift.", "The level (+1/−1) takes more than one electron at once (negative U), and there the charge 0 lies 0.34 eV higher by a hydrogen-like estimate.", "At a charge of +1, it has 1 P at 1.41 Å. At a charge of −1, it has 2 Mg at 1.99 Å."]}, "run_times": {"this_property": ["Our DFT code, r²SCAN single point, 2 runs (8 atoms): 10 s (50 k-points) and 17 s (200 k-points) on 4 vCPUs (AMD EPYC).", "Our DFT code, r²SCAN single point with band energies, 3 runs (8 atoms): from 8 s (50 k-points, bands at 5 k-points) to 20 s (50 k-points, bands at 106 k-points) on 4 vCPUs (AMD EPYC), summing to 47 s.", "Our DFT code, HSE06 single point with band energies (8 atoms, 75 k-points, bands at 3 k-points): 2.0 min on 16 vCPUs (AMD EPYC).", "Our DFT code, r²SCAN DFPT Γ-point phonons, permittivity and Born charges with their ground state (8 atoms, 120 k-points, 8×8×8 k-mesh for the density and further k-points of its own for the field's response): 2.8 min on 16 vCPUs (AMD EPYC).", "pydefect, finite-size charge corrections, 16 runs: 2 to 4 s each on 4 vCPUs (AMD EPYC), summing to 50 s.", "Its runs, timed or not, include those on the perfect crystal, and any on an element, but not those behind its hull of competing phases."]}}